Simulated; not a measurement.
{"formula": "DyAs", "space_group": "Fm-3m", "property": "formation and cohesive energy", "units": {"formation energy": "eV per atom"}, "notes": ["The measured volume is a single paper's, mostly at room temperature, and other papers' can differ from it by 1 or 2%.", "These energies are for 0 K, without zero-point motion, and without spin–orbit coupling unless their method names it.", "The starting structure is a measured one from the Crystallography Open Database, with 2 atoms in the primitive cell.", "Our PAW files hold the 4f electrons of Dy in the core, as those of a trivalent ion, so its 4f moments and levels are left out unless a method treats that shell by name.", "A method without structure_from relaxed the crystal itself. Its time sums all of its runs on this crystal, with any search of magnetic orders. A method with structure_from starts from that ground state, whose runs its time leaves out, and so does one with relaxed_again_from, which then relaxes the crystal by its own method. Runs on elements and free atoms, which many crystals share, are mostly left out too. Machines differ, so like runs' times can differ severalfold. K-points are counted before symmetry."], "calculated": {"the local density approximation": [{"method": "LDA", "program": "our DFT code", "notes": ["Its PAW files were made for PBE, and in tests two programs' LDA formation energies typically differed by 0.01 eV per atom, and by 0.02 in oxides."], "values": {"formation energy": -1.594}, "volume_above_measured_percent": -5.4, "vCPU_hours": 0.041, "longest_run": "Our DFT code, LDA relaxation (2 atoms, 2,000 k-points, 5 steps): 13 s on 4 vCPUs (Intel Xeon)"}], "GGAs": [{"method": "AM05", "program": "VASP 6.6.1", "values": {"formation energy": -1.544}, "volume_above_measured_percent": -2.5}, {"method": "BLYP", "program": "our DFT code", "values": {"formation energy": -1.532}, "volume_above_measured_percent": 6.9, "vCPU_hours": 0.052, "longest_run": "Our DFT code, BLYP relaxation (2 atoms, 16×16×16 k-mesh, 4 steps): 12 s on 4 vCPUs (Intel Xeon)"}, {"method": "PBE", "program": "VASP 6.6.1", "values": {"formation energy": -1.546}, "volume_above_measured_percent": 1.9}, {"method": "PBE", "program": "our DFT code", "values": {"formation energy": -1.542}, "volume_above_measured_percent": 1.9, "vCPU_hours": 0.044, "longest_run": "Our DFT code, PBE relaxation (2 atoms, 16×16×16 k-mesh, 4 steps): 15 s on 4 vCPUs (Intel Xeon)"}, {"method": "PBEsol", "program": "our DFT code", "values": {"formation energy": -1.567}, "volume_above_measured_percent": -2.5, "vCPU_hours": 0.042, "longest_run": "Our DFT code, PBEsol relaxation (2 atoms, 16×16×16 k-mesh, 4 steps): 15 s on 4 vCPUs (Intel Xeon)"}, {"method": "PBEsol", "program": "VASP 6.6.1", "values": {"formation energy": -1.571}, "volume_above_measured_percent": -2.5}, {"method": "revPBE", "program": "our DFT code", "values": {"formation energy": -1.497}, "volume_above_measured_percent": 4.1, "vCPU_hours": 0.049, "longest_run": "Our DFT code, revPBE relaxation (2 atoms, 16×16×16 k-mesh, 4 steps): 16 s on 4 vCPUs (Intel Xeon)"}, {"method": "RPBE", "program": "our DFT code", "values": {"formation energy": -1.483}, "volume_above_measured_percent": 4.9, "vCPU_hours": 0.042, "longest_run": "Our DFT code, RPBE relaxation (2 atoms, 16×16×16 k-mesh, 4 steps): 12 s on 4 vCPUs (Intel Xeon)"}], "GGAs with dispersion forces": [{"method": "BEEF-vdW", "program": "VASP 6.6.1", "values": {"formation energy": -1.51}, "volume_above_measured_percent": 2.8}, {"method": "optB86b-vdW", "program": "VASP 6.6.1", "values": {"formation energy": -1.602}, "volume_above_measured_percent": -0.6}, {"method": "optB88-vdW", "program": "VASP 6.6.1", "values": {"formation energy": -1.621}, "volume_above_measured_percent": 1.1}, {"method": "PBE+D3", "program": "our DFT code", "values": {"formation energy": -1.578}, "volume_above_measured_percent": -1.9, "vCPU_hours": 0.042, "longest_run": "Our DFT code, PBE+D3 relaxation (2 atoms, 16×16×16 k-mesh, 4 steps): 15 s on 4 vCPUs (Intel Xeon)"}, {"method": "rev-vdW-DF2", "program": "VASP 6.6.1", "values": {"formation energy": -1.596}, "volume_above_measured_percent": -0.3}, {"method": "revPBE+D3", "program": "our DFT code", "values": {"formation energy": -1.587}, "volume_above_measured_percent": -3.2, "vCPU_hours": 0.041, "longest_run": "Our DFT code, revPBE+D3 relaxation (2 atoms, 12×12×12 k-mesh, 7 steps): 10 s on 4 vCPUs (Intel Xeon)"}, {"method": "rVV10", "program": "VASP 6.6.1", "values": {"formation energy": -1.498}, "volume_above_measured_percent": 3.9}, {"method": "vdW-DF-cx", "program": "VASP 6.6.1", "values": {"formation energy": -1.604}, "volume_above_measured_percent": -1.8}, {"method": "vdW-DF2", "program": "VASP 6.6.1", "values": {"formation energy": -1.509}, "volume_above_measured_percent": 9.6}, {"method": "vdW-DF3-opt2", "program": "VASP 6.6.1", "values": {"formation energy": -1.598}, "volume_above_measured_percent": -0.7}], "meta-GGAs": [{"method": "LAK", "program": "VASP 6.6.1", "values": {"formation energy": -1.627}, "volume_above_measured_percent": 5.0}, {"method": "MS2", "program": "VASP 6.6.1", "values": {"formation energy": -1.603}, "volume_above_measured_percent": -1.2}, {"method": "revTPSS", "program": "VASP 6.6.1", "notes": ["In our tests this functional took one or more elements, which it isn't run on, to energies that seem too low by over 0.1 eV per atom. A compound could do the same."], "values": {"formation energy": -1.636}, "volume_above_measured_percent": -0.8}, {"method": "r²SCAN", "program": "our DFT code", "values": {}, "volume_above_measured_percent": 1.1, "vCPU_hours": 0.059, "longest_run": "Our DFT code, r²SCAN relaxation (2 atoms, 16×16×16 k-mesh, 4 steps): 16 s on 4 vCPUs (Intel Xeon)", "notes_on_the_results": {"notes": ["Its formation energy is from hcp Dy (space group P6_3/mmc) and black As (space group Cmce, not its usual form)."]}}, {"method": "r²SCAN", "program": "VASP 6.6.1", "values": {}, "volume_above_measured_percent": 1.1, "notes_on_the_results": {"notes": ["Its formation energy is from hcp Dy (space group P6_3/mmc) and black As (space group Cmce, not its usual form)."]}}, {"method": "r²SCAN+D3", "program": "our DFT code", "values": {"formation energy": -1.84}, "volume_above_measured_percent": -0.5, "vCPU_hours": 0.071, "longest_run": "Our DFT code, r²SCAN+D3 relaxation (2 atoms, 16×16×16 k-mesh, 4 steps): 25 s on 4 vCPUs (Intel Xeon)"}, {"method": "r²SCAN+D4", "program": "our DFT code", "values": {"formation energy": -1.825}, "volume_above_measured_percent": 0.2, "vCPU_hours": 0.06, "longest_run": "Our DFT code, r²SCAN+D4 relaxation (2 atoms, 12×12×12 k-mesh, 4 steps): 17 s on 4 vCPUs (Intel Xeon)"}, {"method": "r²SCAN+rVV10", "program": "our DFT code", "values": {}, "volume_above_measured_percent": -0.1, "vCPU_hours": 0.089, "longest_run": "Our DFT code, r²SCAN+rVV10 relaxation (2 atoms, 12×12×12 k-mesh, 4 steps): 24 s on 4 vCPUs (Intel Xeon)"}, {"method": "SCAN", "program": "VASP 6.6.1", "values": {"formation energy": -1.721}, "volume_above_measured_percent": -0.3}], "hybrid functionals": [{"method": "B3LYP", "program": "our DFT code", "values": {"formation energy": -1.753}, "volume_above_measured_percent": 5.2, "vCPU_hours": 0.67, "longest_run": "Our DFT code, B3LYP relaxation (2 atoms, 1,024 k-points, 5 steps): 2.3 min on 16 vCPUs (AMD EPYC)"}, {"method": "HSE06", "program": "our DFT code", "values": {"formation energy": -1.757}, "volume_above_measured_percent": 1.1, "vCPU_hours": 0.28, "longest_run": "Our DFT code, HSE06 relaxation (2 atoms, 1,024 k-points, 2 steps): 48 s on 16 vCPUs (AMD EPYC)"}, {"method": "HSE06+D3", "program": "our DFT code", "values": {"formation energy": -1.843}, "volume_above_measured_percent": -4.0, "vCPU_hours": 0.64, "longest_run": "Our DFT code, HSE06+D3 relaxation (2 atoms, 1,024 k-points, 5 steps): 2.0 min on 16 vCPUs (AMD EPYC)"}, {"method": "HSEsol", "program": "our DFT code", "values": {"formation energy": -1.802}, "volume_above_measured_percent": -1.8, "vCPU_hours": 0.62, "longest_run": "Our DFT code, HSEsol relaxation (2 atoms, 1,024 k-points, 5 steps): 2.1 min on 16 vCPUs (AMD EPYC)"}, {"method": "PBE0", "program": "our DFT code", "values": {}, "volume_above_measured_percent": 1.3, "vCPU_hours": 1.2, "longest_run": "Our DFT code, PBE0 relaxation (2 atoms, 1,024 k-points, 4 steps): 4.2 min on 16 vCPUs (Intel Xeon)"}, {"method": "r²SCAN0", "program": "our DFT code", "values": {"formation energy": -1.918}, "volume_above_measured_percent": 1.0, "vCPU_hours": 0.89, "longest_run": "Our DFT code, r²SCAN0 relaxation (2 atoms, 1,024 k-points, 4 steps): 3.1 min on 16 vCPUs (Intel Xeon)"}, {"method": "r²SCANh", "program": "our DFT code", "values": {"formation energy": -1.856}, "volume_above_measured_percent": 1.1, "vCPU_hours": 0.31, "longest_run": "Our DFT code, r²SCANh relaxation (2 atoms, 1,024 k-points, 2 steps): 56 s on 16 vCPUs (AMD EPYC)"}]}, "without_a_value": [{"methods": ["HSE06 in VASP"], "why": "Our set-up doesn't run it."}, {"methods": ["r²SCAN in ABINIT"], "why": "Our set-up doesn't run it."}, {"methods": ["r²SCAN-L in VASP"], "why": "Our set-up doesn't run it."}, {"methods": ["OFR2 in VASP"], "why": "Our set-up doesn't run it."}]}